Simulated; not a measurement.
{"formula": "ScSnSe3", "space_group": "Cmc2_1", "property": "electric field gradients and quadrupole couplings", "method": {"name": "r²SCAN+rVV10", "program": "dft", "known_error": "In our tests on 74 crystals, 83 quadrupole couplings of various elements lay typically 10% from the measured ones, and within 25% four times in five, though small ones can be far off."}, "notes": ["The gradients are for atoms at rest. Vzz is the tensor's principal value of largest size. A coupling is the size of eQVzz/h, for the isotope's tabulated quadrupole moment Q (Stone, IAEA, INDC(NDS)-0833, 2021). A site's number counts its element's sites in the structure's order.", "Spin–orbit coupling is left out, which can move the gradients at and beside Sn. In our tests it moved some heavy elements' by next to nothing, and Bi's in Bi₂Se₃ by over half."], "caution": "Some of these results are doubtful; see the notes after them.", "structure": {"cell": {"a": 3.895, "b": 19.248, "c": 6.895}, "sites": [["Sc", "4a", 0, 0.1676, 0], ["Sn", "4a", 0, 0.3553, 0.0091], ["Se", "4a", 0, 0.0778, 0.6941], ["Se", "4a", 0, 0.2522, 0.3225], ["Se", "4a", 0, 0.4088, 0.6537]], "relaxed_in": "r²SCAN+rVV10", "starting_structure": "a calculated one from the Alexandria database"}, "values": {"sites": {"Sc": {"Vzz_1e21_V_per_m2": 0.67, "asymmetry": 0.47, "Vzz_axis": "towards a neighbouring Se", "isotope": "45Sc", "quadrupole_coupling_size_MHz": 3.57, "highest_NQR_line_MHz": 0.748}, "Sn": {"Vzz_1e21_V_per_m2": 2.99, "asymmetry": 0.95}, "Se1": {"Vzz_1e21_V_per_m2": -22.4, "asymmetry": 0.12}, "Se2": {"Vzz_1e21_V_per_m2": 14.8, "asymmetry": 0.2}, "Se3": {"Vzz_1e21_V_per_m2": 24.2, "asymmetry": 0.02}}}, "ground_state": {"method": "r²SCAN+rVV10", "program": "dft", "energy_above_hull_meV_per_atom": 76, "magnetic_order": "none"}, "notes_on_the_results": {"notes": ["At Sn, Se1, Se2 and Se3, a coarser mesh of k-points may change the gradient by up to a quarter, or by 0.04 × 10²¹ V/m² where it is small.", "Where the asymmetry is near 1, Vzz's sign and axis say little."]}, "run_times": {"this_property": ["r²SCAN+rVV10 single point with electric field gradients, 2 runs (10 atoms): 35 s (864 k-points) and 54 s (1,620 k-points) on 16 vCPUs (AMD EPYC)."]}}